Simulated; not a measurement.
{"formula": "La2PuN4", "space_group": "Pbam", "property": "refractive index and optical absorption", "method": {"name": "r²SCAN by independent particles, moved to HSE06's gap, without excitons, local fields, phonons or spin–orbit coupling", "program": "dft", "known_error": "We have no test on magnets, and in our tests on 54 other crystals with direct gaps over 1.2 eV, it missed the refractive index measured below the gap by 3% on average."}, "notes": ["Spin–orbit coupling, which is left out, splits a partly filled f shell, and may change the gap and this spectrum markedly.", "The onsets share the error of HSE06's gap. We have no test on such magnets, and in our tests on four magnetic dioxides of actinides HSE06 missed the measured gap by 0.3 eV on average.", "The remaining notes are on the crystal's structure and ground state.", "A partly filled 5f shell has several states in r²SCAN, and a calculation can end in one that is up to 0.1 eV per atom above the lowest, with another gap and another ranking of the magnetic orders.", "r²SCAN puts the filled 5f levels of plutonium too high and the empty ones too low, so the real gap may be much wider than r²SCAN's.", "r²SCAN can choose the wrong magnetic order, or give one to a crystal that really has none."], "caution": "Some of these results are doubtful; see the notes after them.", "values": {"refractive_index_at_long_wavelengths": 3.05, "electronic_permittivity": 9.34, "refractive_index_at_589_nm": 2.52, "refractive_index_at_589_nm_by_polarisation": {"along a": 3.23, "along b": 3.25, "along c": 1.08}, "birefringence_at_long_wavelengths": 0.474, "birefringence_at_589_nm": 2.17, "abbe_number": null, "onset_of_direct_absorption_at_1_per_μm_eV": 1.72, "onset_above_band_gap_eV": 0.02, "onset_of_direct_absorption_at_10_per_μm_eV": 1.72, "direct_absorption_at_589_nm_per_μm": 17, "efficiency_of_an_ideal_solar_cell_0.5_μm_thick_by_direct_absorption_percent": 28.3}, "structure": {"cell": {"a": 6.137, "b": 10.038, "c": 3.64}, "sites": [["La", "4g", 0.0695, 0.3244, 0], ["Pu", "2b", 0, 0, 0.5], ["N", "4g", 0.2275, 0.0474, 0], ["N", "4h", 0.1289, 0.8205, 0.5]], "relaxed_in": "r²SCAN", "starting_structure": "a calculated one from the Alexandria database"}, "ground_state": {"method": "r²SCAN", "program": "dft", "energy_above_hull_meV_per_atom": 0, "magnetic_order": "antiferromagnetic"}, "notes_on_the_results": {"notes": ["Every transition is moved up by 0.96 eV, which makes the least direct gap 1.72 eV, as in HSE06. That is also its band gap, to within 0.02 eV.", "The transition across r²SCAN's least direct gap is weak: its Kane energy 2|p|²/m is 0.35 eV, as a mean over polarisations (0.00 along a, 0.00 along b and 1.1 along c). That is summed over the 2 transitions within about 0.03 eV of the lowest. The first transition at that point whose mean Kane energy is 1 eV or more lies 3.04 eV higher. But absorption is strong just above that gap, so the transition across the least direct gap doesn't describe the edge.", "Some polarisation reaches 1 per μm at 1.72 eV, and at 2.21 eV all of them do, a spread of 0.49 eV. By axis, it is first reached at 2.21 eV along a, 1.93 eV along b and 1.72 eV along c.", "Up to 9 eV, the mean ε₂, smoothed by 0.1 eV, has peaks of 10 at 1.8 eV and 8.9 at 5.1 eV.", "Light of 589 nm lies above the direct gap, so the index there is the real part of a complex one, which we haven't tested and which can change fast with the wavelength. The mean index doesn't rise from 656 nm to 486, where it is 3.21 and 3.20, so it has no Abbe number.", "The mean indices, the absorption, its onsets and the efficiency are from n and k averaged over the three principal polarisations, whose permittivities are the eigenvalues of the complex tensor. The electronic permittivity is the mean of those eigenvalues in the static limit, and so needn't be the mean index squared. At 589 nm the three polarisations have indices of 1.08, 3.23 and 3.25, and coefficients 4πk/λ of 48, 0.71 and 3.0 per μm. Where the polarisations differ much, a real film or powder can be far from their mean, depending on its grains' size and orientation. Strong transitions at lower photon energies push at least one polarisation's ε₁ near or below zero there. Local fields and those transitions' lifetimes would move and weaken that resonance, so the values at this wavelength are only rough.", "Sunlight (AM1.5G) offers 22.6 mA/cm² above the band gap of 1.70 eV, of which a film 500 nm thick on a mirror, with no reflection at its front, absorbs 22.0. With only the radiative loss of a perfect absorber with that gap, a film's efficiency would be 28.3%. That is as uncertain as the absorption near the edge.", "The shift exceeds the gap that it corrects, so the strength of the absorption near the edge is uncertain. Where that absorption is strong, the index is uncertain too, even at long wavelengths. In a magnet one shift for all transitions is crude, and those within an ion's own shell, which colour many such crystals, are missing. With Pu, spin–orbit coupling could lower the edge by anything from almost nothing to about 1.2 eV, and no value from this spectrum is corrected for that. If p, d or f levels of Pu form a band edge, spin–orbit coupling mixes them, which can brighten a weak or forbidden transition, though not one that parity forbids, and can shrink the spread between polarisations. r²SCAN misplaces the f levels of La and Pu, so the transitions from or to them are unreliable.", "The remaining notes are on the crystal's structure and ground state.", "The ground state's moments on plutonium are the spins alone, without the orbital moments that spin–orbit coupling brings. The real moments on plutonium, and their order, may be quite different, or they may vanish."]}, "run_times": {"this_property": ["HSE06 single point with band energies (28 atoms, 24 k-points, bands at 10 k-points, spin-polarised): 53 min on 16 vCPUs (Intel Xeon).", "PBEsol+U single point, 2 runs (28 atoms, 6 k-points, spin-polarised): 30 to 36 s each on 4 vCPUs (Intel Xeon).", "PBEsol+U search for the lowest filling of the orbitals (28 atoms, 6 k-points, spin-polarised, light settings): 3.8 min on 4 vCPUs (Intel Xeon).", "HSE06 single point (28 atoms, 24 k-points, spin-polarised): 72 min on 16 vCPUs (Intel Xeon).", "r²SCAN single point with independent-particle optics, 2 runs (28 atoms, 80 k-points, spin-polarised): 3.2 min (1 k-point for the optics, 181 empty bands) and 1.8 h (236 empty bands, k·p interpolation between the k-points) on 16 vCPUs (Intel Xeon).", "Together these used 64 vCPU-hours."]}}